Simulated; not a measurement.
{"formula": "K3ReO2(CN)4", "space_group": "P-1", "property": "electronic permittivity and Born charges", "method": {"name": "HSE06 perturbation theory, with the ions held, on the structure from r²SCAN", "program": "dft", "known_error": "In our tests of HSE06 on 19 crystals without moments, the electronic permittivity was typically 2% from the measured one, and at worst 35% too low."}, "notes": ["The indices and the reflectance, at normal incidence, hold well below the gap and above the vibrations, and the polarisability is by Clausius and Mossotti's relation. A single permittivity is a mean over directions, and the single index and the reflectance follow from the mean electronic permittivity. The principal indices are listed lowest first, and the birefringence is their spread.", "Tensors have x along a and y in the plane of a and b, and a Born tensor is that of the atom at its site's listed position, with a row for each direction of the field. An element's sites are numbered in the structure's order.", "The structure's stability wasn't tested in HSE06.", "The values leave out spin–orbit coupling.", "The remaining notes are on the crystal's structure and ground state.", "The gap in r²SCAN is typically 20 to 30% too narrow, by our tests."], "caution": "The crystal's structure or ground state is in some doubt; see the notes after the results.", "values": {"electronic_permittivity": 2.44, "refractive_index": 1.56, "principal_refractive_indices": [1.508, 1.57, 1.603], "birefringence": 0.095, "reflectance_below_the_gap": 0.048, "electronic_polarisability_Å3_per_formula_unit": 20.7, "electronic_permittivity_tensor": [[2.42, 0.11, 0.05], [0.11, 2.48, -0.08], [0.05, -0.08, 2.41]], "born_charges_e": [{"site": "K1", "mean": 1.31, "tensor": [[1.23, -0.16, -0.13], [0.1, 1.31, 0.17], [0.01, -0.06, 1.4]]}, {"site": "K2", "mean": 1.18, "tensor": [[1.33, 0.09, 0.02], [-0.04, 1.12, -0.17], [-0.03, 0, 1.09]]}, {"site": "Re", "mean": 2.22, "tensor": [[3.85, -0.97, -1.27], [-0.74, 1.41, 0.36], [-1.11, 0.4, 1.41]]}, {"site": "C1", "mean": 0.26, "tensor": [[-0.03, 0.06, 0.15], [0.04, 0.42, -0.24], [0.13, -0.26, 0.4]]}, {"site": "C2", "mean": 0.25, "tensor": [[0.15, 0.26, 0.21], [0.25, 0.38, 0.06], [0.2, 0.05, 0.23]]}, {"site": "O", "mean": -1.57, "tensor": [[-2.47, 0.52, 0.62], [0.42, -1.06, -0.17], [0.6, -0.17, -1.18]]}, {"site": "N1", "mean": -0.95, "tensor": [[-0.59, 0.01, -0.07], [0.02, -1.06, 0.48], [-0.08, 0.47, -1.19]]}, {"site": "N2", "mean": -0.94, "tensor": [[-0.93, -0.37, -0.23], [-0.39, -1.15, -0.23], [-0.27, -0.26, -0.75]]}]}, "structure": {"cell": {"a": 6.315, "b": 6.968, "c": 7.45, "alpha": 107.87, "beta": 110.14, "gamma": 104.72}, "sites": [["K", "1a", 0, 0, 0], ["K", "2i", 0.4588, 0.6648, 0.3032], ["Re", "1g", 0, 0.5, 0.5], ["C", "2i", 0.1007, 0.4022, 0.7487], ["C", "2i", 0.3259, 0.7935, 0.6712], ["O", "2i", 0.1608, 0.3643, 0.3897], ["N", "2i", 0.1549, 0.3421, 0.8808], ["N", "2i", 0.4914, 0.0521, 0.2532]], "relaxed_in": "r²SCAN", "starting_structure": "a measured one from the Crystallography Open Database"}, "ground_state": {"method": "r²SCAN", "program": "dft", "energy_above_hull_meV_per_atom": 126, "magnetic_order": "none"}, "notes_on_the_results": {"notes": ["The remaining notes are on the crystal's structure and ground state.", "Learned potentials relaxed some other structures of this formula and put them higher, and DFT didn't calculate them, so one may still be lower."]}, "run_times": {"this_property": ["HSE06 single point (14 atoms, 3×3×3 k-mesh): 23 s on 16 vCPUs (Intel Xeon).", "HSE06 DFPT permittivity and Born charges with their ground state (14 atoms, 3×3×3 k-mesh, further k-points of its own for the field's response): 89 s on 16 vCPUs (AMD EPYC).", "Together these used 30 vCPU-minutes."]}}